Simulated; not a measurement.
{"property": "binding energies and charge levels of a defect pair", "host": "silicon", "formula": "Si", "space_group": "Fd-3m", "defect": "Au on a site of Si next to an interstitial Fe", "symbol": "Au_Si–Fe_i", "method": "The defects' values and the gaps are calculated by DFT, and not measured. The main ones are the hybrid HSE06's, with r²SCAN's beside them where those were obtained. The program is the DFT code (and for some runs version 0.2.0), a plane-wave PAW code, at 420 eV, with one mean-value k-point in each supercell. In every functional the cell is held at r²SCAN's lattice, and the host's sites and the distances between them are r²SCAN's. At each charge r²SCAN relaxed many starts in the small cell (sites, bonds made or broken, spins and random moves), and the best of those in the main cell. HSE06 then relaxed the best few at the charges that might be stable, with further starts where a carrier might settle on one atom. In the main cell the lowest states' energies add r²SCAN's change from that k-point to a 2×2×2 mesh. Charged cells have Kumagai and Oba's correction (Phys. Rev. B 89, 195205), by our own code, with the static permittivity. Band edges are the perfect crystal's in the same functional, a hybrid's from a coarse mesh plus r²SCAN's change to a fine one, and they aren't shifted to the measured gap. As a check of the size, r²SCAN's lowest structures were relaxed again in the large cell. There is no spin–orbit coupling, dispersion term or vibrational energy. Each run's spin is collinear and fixed. Open shells with no net spin were tried only on dangling bonds in a covalent crystal, or where some moments had turned over by themselves. Holes on separate anions were mostly tried only with parallel spins, so their net spin is undecided.", "known_error": "Against 60 measured levels of pairs, most of them in Si and none a deep one in an oxide, this method's HSE06 missed by 0.09 eV on average and by at most 0.42, so close levels or spins may be in the wrong order, and 14 of the 60 came out metastable or at or beyond a band's edge. Against 18 measured binding energies HSE06 missed by 0.21 eV on average and by at most 0.74, nearly always binding too strongly. Other functionals' values weren't checked against measurements. Levels in wide-gap oxides and nitrides are probably less sure, since they move with the share of exact exchange. The large cell moved about 95% of r²SCAN's levels and bindings by 0.09 eV or less, though it tends to move a layered host's further. Searching 61 defects again, with three times the random moves, found a lower state in HSE06 for 5 of them, by 0.2 to 0.5 eV, and at 7 of 183 stable charges.", "definitions": "The two parts are nearest neighbours of their kinds of site, and an interstitial lies beside its partner or on an atom beside it. A binding energy is the separate parts' energy less the pair's, so it's positive where they attract. At a fixed charge the parts share it in the cheapest way that their counted states allow, which may leave a hole (h⁺) or an electron (e⁻) to the crystal. At a given Fermi level each has its own stable charge, and electrons come and go at that level. A neutral defect is the lowest of its neutral state and its charged ones with their carriers given to the crystal, at the band's edge or self-trapped. Each charge has the lowest sites, shape and spin that were found for it, so a level may join states on unlike sites. Levels are thermodynamic. Stable charges, structures and unlabelled values are HSE06's. A level at or just beyond an edge is of a localised state, and may lie inside the real gap, above all where HSE06's is too narrow. Another functional's values are for the same charges, from its own valence band, and may lie outside its own gap. They're left out where no such state was obtained in it, or its lowest isn't counted. A state isn't counted if a carrier has over 30% of its weight spread on the far half of the atoms, so shallow, hydrogen-like levels are missing, and such a donor or acceptor shows as charged across the gap. Nor is one in which the host breaks down at an extreme charge, by joining its anions with more holes than the parts bring or by further atoms leaving their sites, though most that have a milder charge's shape do count, as do most pairs with v_O at +2. Such states weren't searched in full. A state's energy is its cell's less the perfect cell's, with its electrons exchanged at the valence band's top and no reservoir for its atoms. Its nearest atoms are in Å from its middle. An atom's moment is the spin in its share of the cell, which can be a neighbour's dangling bond's. A small v is a vacancy.", "notes_with_values_in_HSE06_unless_they_name_another_method": ["Some of these results are doubtful; see the notes after them."], "band_gap_eV": {"HSE06": 1.14, "r2SCAN": 0.77}, "binding_energies": {"at_fixed_charge": [{"reaction": "Au_Si(0) + Fe_i(+1) → Au_Si–Fe_i(+1)", "binding_eV": {"HSE06": 0.81, "r2SCAN": 0.91, "r2SCAN_in_the_large_cell": 0.91}}, {"reaction": "Au_Si(-1) + Fe_i(+1) → Au_Si–Fe_i(0)", "binding_eV": {"HSE06": 1.06, "r2SCAN": 1.17, "r2SCAN_in_the_large_cell": 1.15}}, {"reaction": "Au_Si(-1) + Fe_i(0) → Au_Si–Fe_i(-1)", "binding_eV": {"HSE06": 1.02, "r2SCAN": 0.7, "r2SCAN_in_the_large_cell": 0.7}}], "by_fermi_level_in_HSE06": [{"fermi_level": "the valence band's top", "reaction": "Au_Si(+1) + Fe_i(+1) + e⁻ → Au_Si–Fe_i(+1)", "binding_eV": {"HSE06": 0.62}}, {"fermi_level": "mid-gap", "reaction": "Au_Si(0) + Fe_i(+1) + e⁻ → Au_Si–Fe_i(0)", "binding_eV": {"HSE06": 0.95}}, {"fermi_level": "the conduction band's bottom", "reaction": "Au_Si(-1) + Fe_i(0) → Au_Si–Fe_i(-1)", "binding_eV": {"HSE06": 1.02}}], "between_neutral_defects_in_HSE06": {"binding_eV": {"HSE06": 1.11}, "with_their_carriers_in_the_crystal": []}}, "stable_charges_in_HSE06": [1, 0, -1], "charge_transition_levels": [{"transition": "(+1/0)", "above_valence_band_eV": {"HSE06": 0.43, "r2SCAN": 0.26, "r2SCAN_in_the_large_cell": 0.26}, "below_conduction_band_in_HSE06_eV": 0.71}, {"transition": "(0/-1)", "above_valence_band_eV": {"HSE06": 0.77, "r2SCAN": 0.61, "r2SCAN_in_the_large_cell": 0.59}, "below_conduction_band_in_HSE06_eV": 0.37}], "levels_at_or_just_beyond_an_edge_in_HSE06": [{"transition": "(+2/+1)", "above_valence_band_eV": {"HSE06": -0.08, "r2SCAN": -0.16, "r2SCAN_in_the_large_cell": -0.08}, "below_conduction_band_in_HSE06_eV": 1.23}, {"transition": "(-1/-2)", "above_valence_band_eV": {"HSE06": 1.18, "r2SCAN": 0.96, "r2SCAN_in_the_large_cell": 0.95}, "below_conduction_band_in_HSE06_eV": -0.04}], "parts_alone": {"Au_Si": {"stable_charges_in_HSE06": [1, 0, -1], "charge_transition_levels": [{"transition": "(+1/0)", "above_valence_band_eV": {"HSE06": 0.19, "r2SCAN": 0.08, "r2SCAN_in_the_large_cell": 0.1}, "below_conduction_band_in_HSE06_eV": 0.96}, {"transition": "(0/-1)", "above_valence_band_eV": {"HSE06": 0.68, "r2SCAN": 0.52, "r2SCAN_in_the_large_cell": 0.51}, "below_conduction_band_in_HSE06_eV": 0.46}], "levels_at_or_just_beyond_an_edge_in_HSE06": [{"transition": "(+2/+1)", "above_valence_band_eV": {"HSE06": -0.08, "r2SCAN": -0.15, "r2SCAN_in_the_large_cell": -0.1}, "below_conduction_band_in_HSE06_eV": 1.23}, {"transition": "(-1/-2)", "above_valence_band_eV": {"HSE06": 1.18, "r2SCAN": 0.94, "r2SCAN_in_the_large_cell": 0.93}, "below_conduction_band_in_HSE06_eV": -0.04}]}, "Fe_i": {"stable_charges_in_HSE06": [1, 0], "charge_transition_levels": [{"transition": "(+1/0)", "above_valence_band_eV": {"HSE06": 0.73, "r2SCAN": 0.14, "r2SCAN_in_the_large_cell": 0.14}, "below_conduction_band_in_HSE06_eV": 0.41}]}}, "states": [{"method": "HSE06", "charge": 3, "stable_for_fermi_levels_eV": null, "net_spin_μB": 4, "structure": "One Fe lies between the sites, with 9 Si at 2.44 to 2.78 Å and 1 Au at 2.59 Å. One Au lies on a 4-fold site of Si, with 4 Si at 2.36 to 2.49 Å and 1 Fe at 2.59 Å. Those two atoms are 2.59 Å apart. Its largest moments, in μB, are 3.19 on Fe.", "energy_eV": {"HSE06": -16992.368}, "of_which_Kumagai_Oba_correction_eV": 1.077}, {"method": "HSE06, with r²SCAN's change to the finer mesh in its energy", "charge": 2, "stable_for_fermi_levels_eV": null, "net_spin_μB": 3, "structure": "One Fe lies between the sites, with 9 Si at 2.43 to 2.78 Å and 1 Au at 2.64 Å. One Au lies on a 4-fold site of Si, with 4 Si at 2.34 to 2.49 Å and 1 Fe at 2.64 Å. Those two atoms are 2.64 Å apart. Its largest moments, in μB, are 2.87 on Fe.", "energy_eV": {"HSE06": -16992.785}, "of_which_Kumagai_Oba_correction_eV": 0.567}, {"method": "HSE06, with r²SCAN's change to the finer mesh in its energy", "charge": 1, "stable_for_fermi_levels_eV": [0.0, 0.43], "net_spin_μB": 2, "structure": "One Au lies on a 4-fold site of Si, with 4 Si at 2.33 to 2.49 Å and 1 Fe at 2.59 Å. One Fe lies between the sites, with 9 Si at 2.42 to 2.85 Å and 1 Au at 2.59 Å. Those two atoms are 2.59 Å apart. Its largest moments, in μB, are 2.91 on Fe, -0.23 on Si and -0.21 on Au.", "energy_eV": {"HSE06": -16992.868}, "of_which_Kumagai_Oba_correction_eV": 0.2, "nearest_atoms": ["Au 0.82 -0.71 0.71", "Fe -0.82 0.71 -0.71", "Si 2.16 -2.06 2.06", "Si -2.15 2.26 0.58", "Si -2.16 -0.58 -2.26", "Si 2.02 0.83 -0.83", "Si -0.77 0.81 1.87", "Si -0.78 -1.87 -0.81", "Si 0.67 2.19 -2.19", "Si -3.48 0.80 -0.80", "Si -0.71 3.56 -0.79", "Si -0.71 0.79 -3.56"], "next_state_found": {"method": "HSE06, with r²SCAN's change to the finer mesh in its energy", "higher_by_eV": {"HSE06": 0.16}, "net_spin_μB": 4, "structure": "One Au lies on a 4-fold site of Si, with 4 Si at 2.34 to 2.47 Å and 1 Fe at 2.61 Å. One Fe lies between the sites, with 9 Si at 2.42 to 2.79 Å and 1 Au at 2.61 Å. Those two atoms are 2.61 Å apart. Its largest moments, in μB, are 2.95 on Fe, 0.18 on Si and 0.10 on Au."}}, {"method": "HSE06, with r²SCAN's change to the finer mesh in its energy", "charge": 0, "stable_for_fermi_levels_eV": [0.43, 0.77], "net_spin_μB": 3, "structure": "One Au lies on a 4-fold site of Si, with 4 Si at 2.33 to 2.47 Å and 1 Fe at 2.56 Å. One Fe lies between the sites, with 9 Si at 2.40 to 2.91 Å and 1 Au at 2.56 Å. Those two atoms are 2.56 Å apart. Its largest moments, in μB, are 2.94 on Fe.", "energy_eV": {"HSE06": -16992.433}, "of_which_Kumagai_Oba_correction_eV": 0, "nearest_atoms": ["Au 0.85 -0.68 0.68", "Fe -0.85 0.68 -0.68", "Si 2.11 -2.06 2.06", "Si -2.15 -0.62 -2.22", "Si -2.15 2.23 0.62", "Si 2.06 0.81 -0.80", "Si -0.80 -1.89 -0.71", "Si -0.80 0.71 1.89", "Si 0.71 2.16 -2.16", "Si -3.49 0.78 -0.78", "Si -0.70 3.52 -0.77", "Si -0.70 0.77 -3.52"], "next_state_found": {"method": "HSE06, with r²SCAN's change to the finer mesh in its energy", "higher_by_eV": {"HSE06": 0.01}, "net_spin_μB": 1, "structure": "One Au lies on a 4-fold site of Si, with 4 Si at 2.33 to 2.48 Å and 1 Fe at 2.61 Å. One Fe lies between the sites, with 9 Si at 2.44 to 2.78 Å and 1 Au at 2.61 Å. Those two atoms are 2.61 Å apart. Its largest moments, in μB, are 2.64 on Fe, -0.31 on Au, -0.23 on Si, -0.23 on Si and -0.18 on Si. With opposed moments it may be a broken-symmetry stand-in, in which case the true spin state and the gaps to other spins may differ."}}, {"method": "HSE06, with r²SCAN's change to the finer mesh in its energy", "charge": -1, "stable_for_fermi_levels_eV": [0.77, 1.14], "net_spin_μB": 4, "structure": "One Au lies on a 4-fold site of Si, with 4 Si at 2.32 to 2.44 Å and 1 Fe at 2.53 Å. One Fe lies between the sites, with 9 Si at 2.42 to 2.88 Å and 1 Au at 2.53 Å. Those two atoms are 2.53 Å apart. Its largest moments, in μB, are 3.02 on Fe, 0.13 on Si, 0.12 on Si and 0.10 on Au.", "energy_eV": {"HSE06": -16991.661}, "of_which_Kumagai_Oba_correction_eV": -0.005, "nearest_atoms": ["Au 0.81 -0.69 0.69", "Fe -0.81 0.69 -0.69", "Si 2.12 -2.04 2.04", "Si 2.07 0.77 -0.77", "Si -2.11 2.21 0.67", "Si -2.11 -0.67 -2.21", "Si -0.71 0.74 1.95", "Si -0.71 -1.94 -0.74", "Si 0.74 2.13 -2.13", "Si -3.43 0.76 -0.76", "Si -0.68 3.49 -0.75", "Si -0.68 0.74 -3.50"], "next_state_found": {"method": "HSE06, with r²SCAN's change to the finer mesh in its energy", "higher_by_eV": {"HSE06": 0.05}, "net_spin_μB": 2, "structure": "One Fe lies between the sites, with 9 Si at 2.43 to 2.85 Å and 1 Au at 2.57 Å. One Au lies on a 4-fold site of Si, with 4 Si at 2.35 to 2.47 Å and 1 Fe at 2.57 Å. Those two atoms are 2.57 Å apart. Its largest moments, in μB, are 2.74 on Fe, -0.24 on Si and -0.15 on Au."}}, {"method": "HSE06, with r²SCAN's change to the finer mesh in its energy", "charge": -2, "stable_for_fermi_levels_eV": null, "net_spin_μB": 3, "structure": "One Fe lies between the sites, with 9 Si at 2.43 to 2.90 Å and 1 Au at 2.55 Å. One Au lies on a 4-fold site of Si, with 4 Si at 2.34 to 2.41 Å and 1 Fe at 2.55 Å. Those two atoms are 2.55 Å apart. Its largest moments, in μB, are 2.79 on Fe.", "energy_eV": {"HSE06": -16990.481}, "of_which_Kumagai_Oba_correction_eV": 0.189}], "search": {"charges_tried": [-4, -3, -2, -1, 0, 1, 2, 3, 4], "r2SCAN_relaxations_in_the_small_cell": 510, "r2SCAN_relaxations_in_the_main_cell": 56, "HSE06_relaxations": 23}, "host_crystal": {"lattice": "relaxed in r²SCAN", "primitive_cell_Å": ["0.0000 2.7221 -2.7221", "-2.7221 -2.7221 0.0000", "0.0000 2.7221 2.7221"], "atoms_Å": ["Si -2.0415 0.6805 -2.0416", "Si -0.6805 2.0416 2.0416"], "static_permittivity_in_r2SCAN_xx_yy_zz": [11.7, 11.7, 11.7], "supercells": {"small": {"atoms": 64, "nearest_image_Å": 10.9}, "main": {"atoms": 216, "nearest_image_Å": 16.3, "matrix": [[-3, -6, -3], [-3, 0, 3], [-3, 0, -3]], "k_point": [0.23, -0.23, -0.25]}, "large": {"atoms": 512, "nearest_image_Å": 21.8}}}, "notes_on_the_results": {"notes_with_values_in_HSE06_unless_they_name_another_method": ["Au_Si–Fe_i(+2) has another spin within 0.1 eV, so its spin is undecided.", "Au_Si–Fe_i(0) has another spin within 0.1 eV, so its spin is undecided.", "Au_Si–Fe_i(-1) has another spin within 0.1 eV, so its spin is undecided.", "Au_Si(+1) has another spin within 0.1 eV, so its spin is undecided.", "Au_Si(0) has another spin within 0.1 eV, so its spin is undecided.", "Au_Si(-1) has another spin within 0.1 eV, so its spin is undecided."]}, "run_times": ["search of many r²SCAN relaxations, four at a time, in the small cell, 14 runs (64 to 65 atoms): 636 to 2,467 s each on 16 vCPUs (AMD EPYC).", "r²SCAN relaxation, in the main cell, 57 runs: 70 to 838 s each on 8 vCPUs (AMD EPYC).", "HSE06 band edges, in the primitive cell (2 atoms): 7 s on 32 vCPUs (AMD EPYC).", "r²SCAN band edges, in the primitive cell, 2 runs (2 atoms): 6 to 14 s each on 32 vCPUs (AMD EPYC).", "HSE06 relaxation, in the main cell, 24 runs: 7 to 1,034 s each on one H100.", "r²SCAN single point, in the main cell on 2×2×2 k-points, 36 runs: 87 to 601 s each on 16 vCPUs (AMD EPYC).", "r²SCAN single point, in the main cell, 17 runs: 139 to 222 s each on 8 vCPUs (AMD EPYC).", "r²SCAN relaxation, in the large cell: 113 s on 32 vCPUs (AMD EPYC).", "r²SCAN relaxation, in the large cell, 5 runs: 18 to 27 s each on one H100."]}